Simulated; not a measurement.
{"formula": "Na2Hg3S4", "space_group": "Pbca", "property": "lattice thermal conductivity", "of": {"temperature_K": 600}, "method": {"name": "the phonons' Boltzmann equation by relaxation times, with three-phonon and isotope scattering, and wave-like tunnelling between branches, on forces from r²SCAN", "program": "The DFT code and phono3py 4.13, with our own scripts for the force constants", "known_error": "In our tests near 300 K, some in PBEsol, crystals that were too anharmonic for this method or had imaginary modes came out at 0.3 to 4 times the measured value."}, "notes": ["The crystal is taken as perfectly ordered, and any mixing of its elements on one kind of site, as in a solid solution, would usually lower the conductivity, and greatly if their masses differ widely.", "An element's sites are numbered in the order in which the structure lists them.", "The values leave out spin–orbit coupling.", "The remaining notes are on the crystal's structure and ground state.", "The gap in r²SCAN is typically 20 to 30% too narrow, by our tests."], "caution": "Some of these results are doubtful; see the notes after them.", "values": {"conductivity_W_per_m_K": null}, "structure": {"cell": {"a": 7.444, "b": 14.014, "c": 8.293}, "sites": [["Na", "8c", 0.0664, 0.108, 0.3813], ["Hg", "4a", 0, 0, 0], ["Hg", "8c", 0.2325, 0.6917, 0.7273], ["S", "8c", 0.0104, 0.7317, 0.3984], ["S", "8c", 0.2372, 0.0154, 0.6554]], "relaxed_in": "r²SCAN", "starting_structure": "a calculated one from the Materials Project"}, "ground_state": {"method": "r²SCAN", "program": "dft", "energy_above_hull_meV_per_atom": 0, "magnetic_order": "none"}, "notes_on_the_results": {"notes": ["The conductivity isn't settled, since the fitted force constants give imaginary phonons, among them one of 8i cm⁻¹ at Γ, with 87% of its kinetic energy on Hg (72% on Hg2 and 15% on Hg1), which may be the fit's error or a real instability.", "With the imaginary modes simply left out, phono3py gives 0.40 W/(m K) at 600 K, as a mean over directions, with principal values from 0.34 to 0.47. That is by relaxation times and tunnelling, and without four-phonon scattering. It may be far off, and counts as no value. In our test in DFT, five real crystals with modes of up to 110i cm⁻¹ came out at 0.3 to 1.9 times their measured conductivities.", "Its harmonic spectrum, by frozen waves, leaves it unsettled whether any mode is imaginary. The lowest came out at 6i cm⁻¹ at Γ."]}, "run_times": {"this_property": ["Drawing of randomly displaced supercells: 2 s on 4 vCPUs (AMD EPYC).", "r²SCAN single point, 44 runs: from 14 s (108 atoms, 2 k-points) to 3.4 min (180 atoms, 2×2×2 k-mesh) on 16 vCPUs (Intel Xeon), summing to 35 min.", "r²SCAN DFPT permittivity and Born charges with their ground state (36 atoms, 18 k-points, further k-points of its own for the field's response): 4.3 min on 16 vCPUs (Intel Xeon).", "phono3py, harmonic phonons, after a fit of force constants to given forces (36 atoms, 147 q-points): 2.0 min on 16 vCPUs (AMD EPYC).", "phono3py, phonon Boltzmann transport by relaxation times with three-phonon scattering, after a fit of force constants to given forces (36 atoms, 147 q-points): 5.7 min on 16 vCPUs (AMD EPYC).", "Together these used 12 vCPU-hours."]}}